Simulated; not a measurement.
{"subject": "Diffusion of H as an interstitial, at charge -1, along the (100) twin boundary of HfO2 (monoclinic)", "series": ["Interstitials diffusing along the (100) twin boundary of HfO2 (monoclinic), in which the moving element or its charge changes", "Diffusion of H as an interstitial, at charge -1, along grain boundaries of HfO2 (monoclinic), in which the boundary changes"], "method": "Plane-wave PAW r²SCAN, at a cutoff of 540 eV, with no spin–orbit coupling, zero-point energy, tunnelling or entropy. The periodic cell has 288 sites and one defect, 10.6 Å from its images. Its size is fixed, as are the atoms at its second boundary, 15.1 Å away. The perfect crystal's cell has 240 sites, and meshes that are about as dense. A learned potential proposed the defect's forms and the hops between them, some of several atoms at once, within about 4.5 Å of the boundary. An optimiser of ours then relaxed on r²SCAN's forces the forms that might be lowest, and the forms and saddles of the lowest routes, aiming at 0.03 eV/Å, on 2 k-points and with a Gaussian smearing of 0.01 eV. Those runs had no spin. For some lesser hop it found only a path that stays under the route's top, and no saddle. Hops in which atoms pass from site to site in a ring round the cell were left out. Each relaxed hop was traced from end to end, in steps that move no atom by more than about 0.7 Å, so a short one may have no points but its ends and its top. No frequencies were calculated. Each energy is a single point on 2 k-points, with a search for lower electronic states, extrapolated from a smearing of 0.01 eV. In the hybrids that search is the program's lighter one. The other methods are such single points on r²SCAN's deciding structures, on 2 k-points, scaled to their own volume of HfO2: HSE06 (510 eV, lengths × 1), DD-PBE0 (510 eV, lengths × 1.001) and PBEsol (510 eV, lengths × 0.9974). Lengths, charges and moments are r²SCAN's. DD-PBE0 is a dielectric-dependent hybrid, whose share of exact exchange, 0.22, is one over r²SCAN's electronic permittivity of the host. The cell's charge is fixed, on a uniform background, with no correction for its images. Levels are means over the k-points, counted from the perfect crystal's valence edge. One with little share near the defect is the host's. The cell's charge bends the bands, and so shifts them by tenths of an eV or more. A route is a chain of hops that carries H on without end, at least partly along the named direction, and its migration barrier is its highest point over that defect's lowest form. Each migration barrier counts from the lowest state in its own cell, so where the boundary binds the mover it can have a higher one than the crystal and still carry more.", "known_errors": "In random cases with a gap, a second search, twice as hard and on another potential, changed the easiest direction's value by 0.14 eV on average (10% of the mean value), and by over 0.1 eV in 2 of 12, and the other direction's by 0.05 eV on average (3% of the mean value), and by over 0.1 eV in 1 of 10. In tests, mostly of metals' grain boundaries, a new search in a cell of about twice the area changed the easiest direction's value by 0.15 eV on average (8% of the mean value), and by over 0.1 eV in 7 of 12, and the other direction's by 0.13 eV on average (6% of the mean value), and by over 0.1 eV in 3 of 11. One ordered boundary or interface at 0 K isn't a real one, which is more disordered and has many routes.", "lab_check": "This sort missed its lab check, of migration barriers in oxides. The mean error of r²SCAN was 2.69 eV for 6 measured activation energies, none in HfO₂ (75% of their size, with all of ours too low). Differences between movers in one oxide were off by 2.33 eV, or 166% of their measured size. A measured one can include the cost of forming the defect, which a migration barrier doesn't.", "clean_boundary": {"method": "r²SCAN", "crystal": "monoclinic", "disorientation_deg": 180.0, "energy_J_m2": 0.073, "excess_volume_A": 0.02, "work_of_separation_J_m2": 3.77, "roomiest_hole_radius_A": 2.03, "roomiest_hole_radius_in_the_bulk_A": 2.03, "repeat_in_coincidence_cells": 1, "found_by": "A search of 1,603 trials on interatomic potentials, ranked by the learned PET-MAD, varied the grains' slide, the boundary's number of atoms and its repeat, at the crystal's composition. r²SCAN relaxed the lowest candidates, and this is the lowest of those that ended soundly, or the simplest that ties with it."}, "gap_of_the_perfect_crystal_eV": {"r²SCAN": 4.59, "HSE06": 5.68, "DD-PBE0": 6.15, "PBEsol": 4.0}, "in_the_perfect_crystal": [{"defect": "H as an interstitial", "searched": {"PET-MAD": {"starts": 88, "forms": 6, "paths": 100}, "r²SCAN": {"forms": 7, "paths": 5, "further_tops_looked_at": 18}}, "forms": [{"form": "A", "H": {"neighbours_A": {"Hf": [1.98, 1.99], "O": [2.15, 2.17, 2.17, 2.24]}, "next_atom_beyond_those_A": 2.52, "Voronoi_volume_A3": 9.7, "Bader_charge_e": -0.53}, "levels": {"r²SCAN": {"highest_filled": {"eV": 1.01, "share_near_the_defect": 0.86}, "lowest_empty": {"eV": 4.62, "share_near_the_defect": 0.02}}, "HSE06": {"highest_filled": {"eV": 1.2, "share_near_the_defect": 0.88}, "lowest_empty": {"eV": 5.72, "share_near_the_defect": 0.02}}}, "over_the_lowest_form_eV": {"r²SCAN": 0.0}}], "main_hops": [{"hop": 1, "between_forms": ["A", "A"], "atoms_that_move_A": [["H", 2.58]], "H_at_the_top": {"neighbours_A": {"Hf": [2.02, 2.1], "O": [2.23, 2.25, 2.27, 2.28]}, "next_atom_beyond_those_A": 2.6, "Voronoi_volume_A3": 11.1, "Bader_charge_e": -0.56}, "levels": {"r²SCAN": {"highest_filled": {"eV": 1.35, "share_near_the_defect": 0.89}, "lowest_empty": {"eV": 4.62, "share_near_the_defect": 0.04}}}, "top_over_its_two_ends_eV": {"r²SCAN": [0.43, 0.43]}, "top_over_the_lowest_form_eV": {"r²SCAN": 0.43}}, {"hop": 2, "between_forms": ["A", "A"], "atoms_that_move_A": [["H", 4.11]], "H_at_the_top": {"neighbours_A": {"Hf": [1.83, 1.87], "O": [1.95, 2.04, 2.05, 2.11]}, "next_atom_beyond_those_A": 2.57, "Voronoi_volume_A3": 9.7, "Bader_charge_e": -0.48}, "levels": {"r²SCAN": {"highest_filled": {"eV": 1.42, "share_near_the_defect": 0.89}, "lowest_empty": {"eV": 4.62, "share_near_the_defect": 0.08}}, "HSE06": {"highest_filled": {"eV": 1.61, "share_near_the_defect": 0.9}, "lowest_empty": {"eV": 5.72, "share_near_the_defect": 0.08}}}, "top_over_its_two_ends_eV": {"r²SCAN": [1.63, 1.63]}, "top_over_the_lowest_form_eV": {"r²SCAN": 1.63}}], "lowest_route_in_any_direction": {"hops_in_a_repeat": 4, "repeat_A": 5.29, "highest_hop": 2, "migration_barrier_eV": {"r²SCAN": 1.63, "HSE06": 1.63, "DD-PBE0": 1.62, "PBEsol": 1.56}}}], "at_the_boundary": [{"defect": "H as an interstitial", "searched": {"PET-MAD": {"starts": 112, "forms": 11, "paths": 184}, "r²SCAN": {"forms": 14, "paths": 16, "further_tops_looked_at": 47}}, "forms": [{"form": "A", "H": {"height_A": 1.16, "neighbours_A": {"Hf": [1.99, 2.03, 2.32], "O": [2.15, 2.16, 2.17, 2.27]}, "next_atom_beyond_those_A": 2.52, "Voronoi_volume_A3": 9.5, "Bader_charge_e": -0.53}, "levels": {"r²SCAN": {"highest_filled": {"eV": 0.93, "share_near_the_defect": 0.86}, "lowest_empty": {"eV": 4.61, "share_near_the_defect": 0.0}}, "HSE06": {"highest_filled": {"eV": 1.12, "share_near_the_defect": 0.87}, "lowest_empty": {"eV": 5.7, "share_near_the_defect": 0.0}}}, "over_the_lowest_form_eV": {"r²SCAN": 0.0}}, {"form": "B", "H": {"height_A": 3.79, "neighbours_A": {"Hf": [1.99, 1.99, 2.46], "O": [2.14, 2.15, 2.17, 2.25]}, "next_atom_beyond_those_A": 2.63, "Voronoi_volume_A3": 9.6, "Bader_charge_e": -0.52}, "levels": {"r²SCAN": {"highest_filled": {"eV": 1.15, "share_near_the_defect": 0.86}, "lowest_empty": {"eV": 4.62, "share_near_the_defect": 0.0}}}, "over_the_lowest_form_eV": {"r²SCAN": 0.27}}, {"form": "C", "H": {"height_A": 2.29, "neighbours_A": {"Hf": [2.08, 2.1, 2.2], "O": [2.15, 2.22, 2.48, 2.5, 2.55, 2.57]}, "next_atom_beyond_those_A": 2.94, "Voronoi_volume_A3": 10.7, "Bader_charge_e": -0.59}, "atoms_between_sites": ["H", "O"], "host_atoms_well_off_their_sites": 1, "levels": {"r²SCAN": {"highest_filled": {"eV": 0.52, "share_near_the_defect": 0.72}, "lowest_empty": {"eV": 4.63, "share_near_the_defect": 0.0}}}, "over_the_lowest_form_eV": {"r²SCAN": 0.82}}], "main_hops": [{"hop": 1, "between_forms": ["A", "C"], "atoms_that_move_A": [["H", 1.55], ["O", 1.19]], "H_at_the_top": {"height_A": 2.09, "neighbours_A": {"Hf": [1.95, 2.06], "O": [2.16, 2.23, 2.41, 2.48]}, "next_atom_beyond_those_A": 2.69, "Voronoi_volume_A3": 11.0, "Bader_charge_e": -0.58}, "levels": {"r²SCAN": {"highest_filled": {"eV": 0.75, "share_near_the_defect": 0.89}, "lowest_empty": {"eV": 4.62, "share_near_the_defect": 0.0}}}, "top_over_its_two_ends_eV": {"r²SCAN": [0.85, 0.04]}, "top_over_the_lowest_form_eV": {"r²SCAN": 0.85}}, {"hop": 2, "between_forms": ["B", "C"], "atoms_that_move_A": [["H", 3.45], ["O", 1.34]], "H_at_the_top": {"height_A": 3.01, "neighbours_A": {"Hf": [1.83, 1.85], "O": [1.95, 2.04, 2.06, 2.09]}, "next_atom_beyond_those_A": 2.58, "Voronoi_volume_A3": 9.6, "Bader_charge_e": -0.47}, "levels": {"r²SCAN": {"highest_filled": {"eV": 1.49, "share_near_the_defect": 0.91}, "lowest_empty": {"eV": 4.62, "share_near_the_defect": 0.0}}, "HSE06": {"highest_filled": {"eV": 1.7, "share_near_the_defect": 0.91}, "lowest_empty": {"eV": 5.72, "share_near_the_defect": 0.0}}}, "top_over_its_two_ends_eV": {"r²SCAN": [1.63, 1.08]}, "top_over_the_lowest_form_eV": {"r²SCAN": 1.9}}, {"hop": 3, "between_forms": ["A", "B"], "atoms_that_move_A": [["H", 4.19]], "H_at_the_top": {"height_A": 2.1, "neighbours_A": {"Hf": [1.81, 1.86], "O": [1.92, 2.03, 2.04, 2.11]}, "next_atom_beyond_those_A": 2.55, "Voronoi_volume_A3": 9.5, "Bader_charge_e": -0.47}, "levels": {"r²SCAN": {"highest_filled": {"eV": 1.51, "share_near_the_defect": 0.88}, "lowest_empty": {"eV": 4.61, "share_near_the_defect": 0.0}}, "HSE06": {"highest_filled": {"eV": 1.72, "share_near_the_defect": 0.89}, "lowest_empty": {"eV": 5.71, "share_near_the_defect": 0.0}}}, "top_over_its_two_ends_eV": {"r²SCAN": [1.94, 1.67]}, "top_over_the_lowest_form_eV": {"r²SCAN": 1.94}}], "lowest_route_along_[010]": {"hops_in_a_repeat": 3, "repeat_A": {"[010]": 5.18, "[001]": 0.0}, "highest_hop": 3, "migration_barrier_eV": {"r²SCAN": 1.94, "HSE06": 1.94, "DD-PBE0": 1.93, "PBEsol": 1.88}}, "lowest_route_along_[001]": {"hops_in_a_repeat": 4, "repeat_A": {"[010]": 0.0, "[001]": 5.29}, "highest_hop": 2, "migration_barrier_eV": {"r²SCAN": 1.9, "HSE06": 1.9, "DD-PBE0": 1.89, "PBEsol": 1.84}}}], "result": {"in the perfect crystal": {"migration_barrier_eV": {"r²SCAN": 1.63, "HSE06": 1.63, "DD-PBE0": 1.62, "PBEsol": 1.56}}, "along [010]": {"migration_barrier_eV": {"r²SCAN": 1.94, "HSE06": 1.94, "DD-PBE0": 1.93, "PBEsol": 1.88}}, "along [001]": {"migration_barrier_eV": {"r²SCAN": 1.9, "HSE06": 1.9, "DD-PBE0": 1.89, "PBEsol": 1.84}}, "easiest_direction_less_the_perfect_crystal_eV": {"r²SCAN": 0.27, "HSE06": 0.27, "DD-PBE0": 0.27, "PBEsol": 0.27}, "agreement": "The methods agree on the sign. In r²SCAN, HSE06, DD-PBE0 and PBEsol the migration barrier is higher along the boundary. They span 0.00 eV, or 0% of the largest. A charged cell gives no segregation energy, so this doesn't say whether the boundary carries more or less than the crystal. A barrier can be higher only because the defect is bound.", "log10_rates": {"about": "The common logarithm of (kT/h) exp(−E/kT), per second, with that migration barrier as E. The prefactor is assumed, and entropies and correlation are left out, so it may be off by a few powers of ten. It's for a defect that is already there.", "at_400_C": {"easiest direction": {"r²SCAN": -1.1, "HSE06": -1.1, "DD-PBE0": -1.0, "PBEsol": -0.6, "spread": 0.5}, "perfect crystal": {"r²SCAN": 0.9, "HSE06": 0.9, "DD-PBE0": 1.0, "PBEsol": 1.5, "spread": 0.6}}, "at_1000_C": {"easiest direction": {"r²SCAN": 5.9, "HSE06": 5.9, "DD-PBE0": 5.9, "PBEsol": 6.1, "spread": 0.2}, "perfect crystal": {"r²SCAN": 7.0, "HSE06": 7.0, "DD-PBE0": 7.0, "PBEsol": 7.2, "spread": 0.2}}}}, "structures": {"of": "H as an interstitial, at the boundary, relaxed in r²SCAN", "cell_A": [[10.3634, 5.2949, 0.0], [0.0, 10.5898, 0.0], [0.0, 0.0, 30.2967]], "boundary_at_z_A": 15.15, "symbols": "O O Hf Hf Hf Hf O O O O Hf Hf Hf Hf O O O O Hf Hf Hf Hf O O O O Hf Hf Hf Hf O O O O O O Hf Hf O O O O Hf Hf O O O O Hf Hf O O O O Hf Hf O O O O Hf Hf O O O O Hf Hf O O O O Hf Hf O O O O Hf Hf O O O O Hf Hf O O O O Hf Hf O O O O O O O O Hf Hf O O O O Hf Hf O O O O Hf Hf O O O O Hf Hf O O O O Hf Hf O O O O Hf Hf O O O O Hf Hf O O O O Hf Hf O O O O Hf Hf O O O O Hf Hf O O O O O O O O Hf Hf O O O O Hf Hf O O O O Hf Hf O O O O Hf Hf O O O O Hf Hf O O O O Hf Hf O O O O Hf Hf O O O O Hf Hf O O O O Hf Hf O O O O Hf Hf O O O O O O O O Hf Hf O O O O Hf Hf O O O O Hf Hf O O O O Hf Hf O O O O Hf Hf O O O O Hf Hf O O O O Hf Hf O O O O Hf Hf O O O O Hf Hf O O O O Hf Hf O O O O H", "lowest_form_A": [[1.28, 3.95, 0.27], [1.31, 1.3, 0.27], [4.97, 0.0, 1.13], [2.8, 2.65, 1.13], [2.38, 0.0, 29.16], [0.21, 2.65, 29.16], [3.9, 1.3, 30.03], [3.87, 3.95, 30.03], [1.28, 9.24, 0.27], [1.31, 6.6, 0.27], [4.97, 5.3, 1.13], [2.8, 7.95, 1.13], [2.38, 5.3, 29.16], [0.21, 7.95, 29.16], [3.9, 6.6, 30.03], [3.87, 9.24, 30.03], [6.46, 9.24, 0.27], [6.49, 6.6, 0.27], [10.15, 5.3, 1.13], [7.99, 7.95, 1.13], [7.56, 5.3, 29.16], [5.4, 7.95, 29.16], [9.08, 6.6, 30.03], [9.05, 9.24, 30.03], [6.46, 14.54, 0.27], [6.49, 11.89, 0.27], [10.15, 10.6, 1.13], [7.99, 13.24, 1.13], [7.56, 10.6, 29.16], [5.4, 13.24, 29.16], [9.08, 11.89, 30.03], [9.05, 14.54, 30.03], [4.31, 1.72, 2.18], [3.47, 4.37, 2.18], [1.72, 2.61, 2.87], [0.87, 5.26, 2.87], [2.38, 4.37, 3.92], [0.22, 1.72, 3.92], [3.85, 0.36, 4.79], [3.92, 3.0, 4.79], [1.34, 0.5, 5.31], [1.25, 3.15, 5.3], [2.81, 1.79, 6.19], [4.96, 4.43, 6.19], [4.32, 0.89, 7.22], [3.45, 3.54, 7.22], [0.86, 4.42, 7.91], [1.72, 1.78, 7.92], [2.37, 3.53, 8.97], [0.22, 0.89, 8.98], [3.85, 4.81, 9.84], [3.93, 2.16, 9.82], [1.34, 4.99, 10.31], [1.26, 2.31, 10.36], [2.84, 0.93, 11.23], [4.94, 3.58, 11.24], [3.46, 2.66, 12.27], [4.38, 0.05, 12.24], [1.06, 3.79, 12.8], [1.86, 0.79, 13.0], [0.23, 5.31, 14.0], [2.25, 2.58, 14.0], [3.92, 1.34, 14.87], [3.85, 3.99, 14.89], [1.26, 3.99, 15.4], [1.41, 1.27, 15.63], [2.8, 5.27, 16.26], [4.95, 2.63, 16.26], [4.33, 0.9, 17.34], [3.46, 3.55, 17.34], [1.76, 0.02, 18.08], [0.84, 2.68, 18.02], [0.22, 0.92, 19.05], [2.36, 3.56, 19.05], [3.92, 4.92, 19.95], [3.84, 2.28, 19.94], [1.26, 4.79, 20.46], [1.33, 2.14, 20.47], [4.96, 3.5, 21.32], [2.81, 0.85, 21.32], [4.31, 1.75, 22.38], [3.46, 4.4, 22.38], [0.86, 3.52, 23.08], [1.73, 0.87, 23.08], [0.22, 1.77, 24.11], [2.37, 4.41, 24.11], [3.93, 0.48, 24.99], [3.84, 3.13, 24.99], [1.26, 0.34, 25.51], [1.33, 2.99, 25.51], [4.96, 4.35, 26.37], [2.81, 1.71, 26.37], [3.46, 5.25, 27.42], [4.31, 2.61, 27.42], [0.88, 4.37, 28.11], [1.72, 1.72, 28.11], [4.31, 7.02, 2.18], [3.46, 9.67, 2.18], [1.72, 7.91, 2.87], [0.87, 10.56, 2.87], [2.37, 9.66, 3.92], [0.22, 7.01, 3.93], [3.85, 5.65, 4.79], [3.92, 8.3, 4.79], [1.34, 5.8, 5.31], [1.25, 8.44, 5.31], [2.81, 7.08, 6.18], [4.96, 9.73, 6.18], [4.32, 6.18, 7.22], [3.45, 8.84, 7.22], [0.87, 9.72, 7.92], [1.72, 7.08, 7.92], [2.37, 8.83, 8.97], [0.21, 6.19, 8.96], [3.86, 10.1, 9.82], [3.92, 7.46, 9.83], [1.34, 10.26, 10.35], [1.25, 7.62, 10.35], [2.8, 6.25, 11.23], [4.97, 8.88, 11.23], [3.46, 8.01, 12.27], [4.29, 5.34, 12.28], [0.86, 8.92, 12.97], [1.67, 6.33, 12.93], [0.21, 10.69, 14.04], [2.35, 7.98, 14.02], [3.87, 6.64, 14.87], [3.89, 9.28, 14.88], [1.28, 9.28, 15.43], [1.31, 6.64, 15.41], [2.84, 10.56, 16.3], [4.96, 7.92, 16.27], [4.31, 6.19, 17.33], [3.46, 8.82, 17.36], [1.73, 5.32, 18.02], [0.85, 7.98, 18.03], [0.22, 6.21, 19.06], [2.37, 8.85, 19.08], [3.94, 10.22, 19.95], [3.85, 7.57, 19.95], [1.26, 10.08, 20.49], [1.33, 7.43, 20.47], [4.97, 8.8, 21.32], [2.81, 6.15, 21.32], [4.32, 7.04, 22.38], [3.46, 9.69, 22.38], [0.86, 8.81, 23.08], [1.73, 6.17, 23.08], [0.22, 7.06, 24.11], [2.37, 9.71, 24.11], [3.93, 5.78, 24.99], [3.85, 8.43, 24.99], [1.26, 5.64, 25.51], [1.33, 8.28, 25.51], [4.96, 9.65, 26.37], [2.81, 7.0, 26.37], [3.46, 10.55, 27.42], [4.31, 7.9, 27.42], [0.88, 9.66, 28.11], [1.72, 7.01, 28.11], [9.49, 7.02, 2.18], [8.65, 9.67, 2.18], [6.9, 7.91, 2.87], [6.05, 10.56, 2.87], [7.56, 9.66, 3.92], [5.4, 7.01, 3.92], [9.03, 5.65, 4.79], [9.11, 8.3, 4.79], [6.52, 5.79, 5.31], [6.44, 8.44, 5.31], [7.99, 7.08, 6.19], [10.15, 9.73, 6.18], [9.5, 6.19, 7.22], [8.63, 8.84, 7.21], [6.05, 9.72, 7.92], [6.9, 7.07, 7.92], [7.56, 8.82, 8.97], [5.4, 6.17, 8.98], [9.04, 10.12, 9.82], [9.1, 7.47, 9.83], [6.53, 10.25, 10.34], [6.44, 7.6, 10.35], [7.99, 6.25, 11.23], [10.15, 8.92, 11.23], [8.67, 7.99, 12.29], [9.52, 5.39, 12.28], [6.07, 8.87, 12.96], [6.88, 6.23, 12.95], [5.4, 10.6, 14.02], [7.55, 7.93, 14.02], [8.95, 6.58, 14.98], [9.05, 9.28, 14.84], [6.46, 9.28, 15.42], [6.44, 6.62, 15.41], [8.01, 10.57, 16.26], [10.17, 7.89, 16.2], [9.49, 6.18, 17.35], [8.66, 8.84, 17.3], [6.9, 5.32, 18.05], [6.05, 7.96, 18.02], [5.39, 6.21, 19.07], [7.57, 8.85, 19.04], [9.11, 10.22, 19.94], [9.02, 7.57, 19.95], [6.45, 10.08, 20.46], [6.51, 7.43, 20.46], [10.15, 8.8, 21.32], [7.99, 6.15, 21.32], [9.5, 7.04, 22.38], [8.64, 9.69, 22.38], [6.05, 8.81, 23.08], [6.91, 6.17, 23.08], [5.4, 7.06, 24.11], [7.56, 9.71, 24.11], [9.11, 5.78, 24.99], [9.03, 8.43, 24.99], [6.44, 5.64, 25.51], [6.52, 8.28, 25.51], [10.15, 9.65, 26.37], [7.99, 7.0, 26.37], [8.64, 10.55, 27.42], [9.49, 7.9, 27.42], [6.06, 9.66, 28.11], [6.9, 7.01, 28.11], [9.49, 12.32, 2.18], [8.65, 14.96, 2.18], [6.9, 13.2, 2.87], [6.05, 15.85, 2.87], [7.56, 14.96, 3.92], [5.4, 12.31, 3.92], [9.03, 10.95, 4.78], [9.11, 13.6, 4.79], [6.52, 11.09, 5.31], [6.44, 13.74, 5.31], [7.99, 12.38, 6.18], [10.14, 15.02, 6.19], [9.5, 11.48, 7.21], [8.63, 14.13, 7.22], [6.05, 15.01, 7.92], [6.91, 12.37, 7.92], [7.56, 14.12, 8.98], [5.4, 11.47, 8.97], [9.03, 15.41, 9.85], [9.1, 12.76, 9.83], [6.52, 15.55, 10.36], [6.43, 12.9, 10.35], [7.98, 11.55, 11.23], [10.16, 14.2, 11.26], [8.63, 13.3, 12.27], [9.48, 10.65, 12.27], [6.06, 14.17, 12.96], [6.9, 11.53, 12.96], [5.37, 15.87, 14.03], [7.56, 13.24, 14.02], [9.09, 11.94, 14.87], [9.05, 14.59, 14.88], [6.45, 14.57, 15.42], [6.51, 11.93, 15.42], [7.96, 15.85, 16.3], [10.15, 13.24, 16.27], [9.5, 11.5, 17.32], [8.64, 14.13, 17.34], [6.93, 10.61, 18.02], [6.04, 13.26, 18.03], [5.41, 11.51, 19.06], [7.55, 14.15, 19.07], [9.11, 15.51, 19.95], [9.02, 12.86, 19.95], [6.43, 15.37, 20.48], [6.51, 12.73, 20.47], [10.14, 14.09, 21.32], [7.99, 11.44, 21.32], [9.5, 12.34, 22.38], [8.64, 14.99, 22.38], [6.04, 14.11, 23.08], [6.91, 11.46, 23.07], [5.4, 12.36, 24.11], [7.55, 15.0, 24.11], [9.11, 11.07, 24.99], [9.03, 13.72, 24.99], [6.44, 10.93, 25.51], [6.51, 13.58, 25.51], [10.15, 14.94, 26.37], [7.99, 12.3, 26.37], [8.64, 15.84, 27.42], [9.49, 13.2, 27.42], [6.06, 14.96, 28.11], [6.9, 12.31, 28.11], [0.31, 2.13, 13.99]], "top_of_the_easiest_route_A": [[1.28, 3.95, 0.27], [1.31, 1.3, 0.27], [4.97, 0.0, 1.13], [2.8, 2.65, 1.13], [2.38, 0.0, 29.16], [0.21, 2.65, 29.16], [3.9, 1.3, 30.03], [3.87, 3.95, 30.03], [1.28, 9.24, 0.27], [1.31, 6.6, 0.27], [4.97, 5.3, 1.13], [2.8, 7.95, 1.13], [2.38, 5.3, 29.16], [0.21, 7.95, 29.16], [3.9, 6.6, 30.03], [3.87, 9.24, 30.03], [6.46, 9.24, 0.27], [6.49, 6.6, 0.27], [10.15, 5.3, 1.13], [7.99, 7.95, 1.13], [7.56, 5.3, 29.16], [5.4, 7.95, 29.16], [9.08, 6.6, 30.03], [9.05, 9.24, 30.03], [6.46, 14.54, 0.27], [6.49, 11.89, 0.27], [10.15, 10.6, 1.13], [7.99, 13.24, 1.13], [7.56, 10.6, 29.16], [5.4, 13.24, 29.16], [9.08, 11.89, 30.03], [9.05, 14.54, 30.03], [4.31, 1.72, 2.18], [3.46, 4.37, 2.18], [1.72, 2.61, 2.87], [0.87, 5.26, 2.87], [2.37, 4.36, 3.92], [0.21, 1.71, 3.93], [3.84, 0.35, 4.77], [3.92, 3.0, 4.79], [1.33, 0.49, 5.31], [1.25, 3.14, 5.3], [2.8, 1.78, 6.18], [4.96, 4.42, 6.19], [4.3, 0.87, 7.2], [3.45, 3.52, 7.22], [0.87, 4.42, 7.91], [1.72, 1.76, 7.92], [2.37, 3.51, 8.97], [0.21, 0.87, 8.97], [3.85, 4.78, 9.83], [3.91, 2.14, 9.84], [1.34, 4.93, 10.35], [1.23, 2.3, 10.34], [2.77, 0.93, 11.24], [4.96, 3.57, 11.24], [3.47, 2.66, 12.28], [3.93, -0.12, 12.45], [0.88, 3.6, 12.97], [1.6, 1.02, 12.94], [0.22, 5.3, 14.02], [2.38, 2.64, 14.03], [3.91, 1.34, 14.87], [3.88, 4.0, 14.88], [1.29, 4.0, 15.43], [1.32, 1.35, 15.43], [2.82, 5.29, 16.28], [4.98, 2.62, 16.25], [4.31, 0.93, 17.35], [3.48, 3.58, 17.34], [1.74, 0.04, 18.03], [0.88, 2.69, 18.04], [0.23, 0.94, 19.07], [2.39, 3.59, 19.06], [3.94, 4.95, 19.95], [3.85, 2.3, 19.95], [1.27, 4.8, 20.47], [1.34, 2.16, 20.47], [4.97, 3.52, 21.33], [2.82, 0.88, 21.33], [4.32, 1.77, 22.38], [3.46, 4.42, 22.38], [0.87, 3.53, 23.08], [1.74, 0.89, 23.08], [0.22, 1.78, 24.11], [2.38, 4.43, 24.11], [3.93, 0.49, 24.99], [3.85, 3.14, 24.99], [1.26, 0.35, 25.51], [1.34, 3.0, 25.51], [4.97, 4.36, 26.37], [2.81, 1.71, 26.37], [3.46, 5.26, 27.42], [4.32, 2.61, 27.42], [0.88, 4.37, 28.11], [1.72, 1.72, 28.11], [4.31, 7.02, 2.18], [3.46, 9.66, 2.18], [1.72, 7.9, 2.87], [0.87, 10.55, 2.87], [2.37, 9.65, 3.92], [0.21, 7.01, 3.93], [3.85, 5.64, 4.79], [3.92, 8.29, 4.78], [1.33, 5.79, 5.31], [1.25, 8.43, 5.3], [2.8, 7.07, 6.19], [4.95, 9.71, 6.17], [4.32, 6.18, 7.22], [3.44, 8.83, 7.22], [0.86, 9.7, 7.93], [1.72, 7.06, 7.92], [2.39, 8.8, 8.99], [0.21, 6.16, 8.98], [3.88, 10.09, 9.88], [3.89, 7.42, 9.8], [1.33, 10.23, 10.34], [1.24, 7.58, 10.35], [2.81, 6.21, 11.22], [4.98, 8.88, 11.34], [3.4, 7.94, 12.23], [4.33, 5.34, 12.26], [0.88, 8.88, 12.97], [1.72, 6.21, 12.97], [0.22, 10.6, 14.02], [2.39, 7.94, 14.01], [3.91, 6.63, 14.89], [3.86, 9.27, 14.93], [1.29, 9.3, 15.42], [1.33, 6.65, 15.43], [2.83, 10.59, 16.27], [4.98, 7.95, 16.26], [4.31, 6.23, 17.34], [3.49, 8.88, 17.36], [1.74, 5.34, 18.03], [0.88, 7.98, 18.03], [0.23, 6.23, 19.07], [2.39, 8.88, 19.07], [3.94, 10.25, 19.95], [3.85, 7.6, 19.95], [1.27, 10.1, 20.47], [1.34, 7.45, 20.47], [4.97, 8.82, 21.33], [2.81, 6.17, 21.32], [4.32, 7.06, 22.38], [3.46, 9.71, 22.38], [0.87, 8.83, 23.08], [1.74, 6.18, 23.08], [0.22, 7.07, 24.11], [2.38, 9.72, 24.11], [3.93, 5.79, 24.99], [3.85, 8.44, 24.99], [1.26, 5.65, 25.51], [1.34, 8.29, 25.51], [4.97, 9.66, 26.37], [2.81, 7.01, 26.37], [3.46, 10.55, 27.42], [4.32, 7.9, 27.42], [0.88, 9.66, 28.11], [1.72, 7.02, 28.11], [9.49, 7.02, 2.18], [8.65, 9.66, 2.18], [6.9, 7.9, 2.87], [6.05, 10.55, 2.87], [7.55, 9.65, 3.92], [5.4, 7.0, 3.92], [9.03, 5.64, 4.79], [9.1, 8.29, 4.79], [6.52, 5.78, 5.31], [6.43, 8.43, 5.3], [7.98, 7.07, 6.19], [10.14, 9.72, 6.18], [9.5, 6.18, 7.22], [8.63, 8.82, 7.21], [6.04, 9.69, 7.88], [6.9, 7.06, 7.93], [7.55, 8.82, 8.96], [5.39, 6.17, 8.98], [9.07, 10.08, 9.84], [9.09, 7.44, 9.84], [6.6, 10.28, 10.2], [6.42, 7.6, 10.38], [7.98, 6.22, 11.24], [10.14, 8.88, 11.24], [8.57, 8.03, 12.27], [9.52, 5.35, 12.26], [5.8, 8.46, 13.22], [7.0, 6.11, 13.02], [5.41, 10.49, 13.88], [7.56, 7.9, 14.06], [9.1, 6.64, 14.9], [9.06, 9.3, 14.88], [6.49, 9.31, 15.43], [6.51, 6.63, 15.46], [7.98, 10.61, 16.26], [10.16, 7.95, 16.29], [9.5, 6.23, 17.35], [8.66, 8.88, 17.34], [6.92, 5.34, 18.05], [6.06, 7.99, 18.03], [5.4, 6.24, 19.06], [7.56, 8.88, 19.06], [9.12, 10.24, 19.95], [9.03, 7.6, 19.95], [6.45, 10.1, 20.47], [6.52, 7.46, 20.47], [10.15, 8.82, 21.32], [8.0, 6.17, 21.32], [9.51, 7.06, 22.38], [8.65, 9.71, 22.38], [6.05, 8.83, 23.08], [6.92, 6.18, 23.08], [5.4, 7.07, 24.11], [7.56, 9.72, 24.11], [9.11, 5.79, 24.99], [9.03, 8.44, 24.99], [6.44, 5.65, 25.51], [6.52, 8.29, 25.51], [10.15, 9.66, 26.37], [7.99, 7.01, 26.37], [8.64, 10.55, 27.42], [9.5, 7.9, 27.42], [6.06, 9.66, 28.11], [6.9, 7.02, 28.11], [9.49, 12.31, 2.18], [8.65, 14.96, 2.18], [6.9, 13.2, 2.87], [6.05, 15.85, 2.87], [7.56, 14.95, 3.93], [5.4, 12.3, 3.92], [9.03, 10.94, 4.79], [9.1, 13.58, 4.79], [6.51, 11.08, 5.3], [6.43, 13.73, 5.31], [7.98, 12.37, 6.18], [10.15, 15.01, 6.19], [9.49, 11.47, 7.22], [8.63, 14.12, 7.22], [6.04, 15.0, 7.93], [6.89, 12.37, 7.91], [7.54, 14.11, 8.98], [5.39, 11.45, 8.95], [9.02, 15.39, 9.83], [9.09, 12.74, 9.84], [6.52, 15.54, 10.36], [6.42, 12.88, 10.37], [8.0, 11.53, 11.24], [10.14, 14.18, 11.23], [8.63, 13.32, 12.26], [9.52, 10.65, 12.26], [6.03, 14.14, 12.98], [7.02, 11.55, 13.06], [5.4, 15.89, 14.02], [7.57, 13.27, 14.04], [9.11, 11.96, 14.89], [9.06, 14.6, 14.9], [6.46, 14.6, 15.43], [6.52, 11.96, 15.45], [8.0, 15.88, 16.3], [10.17, 13.24, 16.28], [9.5, 11.52, 17.34], [8.66, 14.16, 17.35], [6.92, 10.64, 18.04], [6.05, 13.28, 18.04], [5.41, 11.53, 19.07], [7.56, 14.17, 19.07], [9.12, 15.54, 19.95], [9.03, 12.89, 19.95], [6.45, 15.4, 20.47], [6.52, 12.75, 20.47], [10.15, 14.11, 21.32], [8.0, 11.46, 21.33], [9.5, 12.36, 22.38], [8.64, 15.0, 22.38], [6.05, 14.12, 23.08], [6.92, 11.48, 23.08], [5.4, 12.37, 24.11], [7.56, 15.02, 24.11], [9.11, 11.08, 24.99], [9.03, 13.73, 24.99], [6.44, 10.94, 25.51], [6.52, 13.59, 25.51], [10.15, 14.95, 26.37], [7.99, 12.3, 26.37], [8.64, 15.85, 27.42], [9.5, 13.2, 27.42], [6.06, 14.96, 28.11], [6.9, 12.31, 28.11], [5.98, -0.4, 12.14]]}, "run_times": ["search for forms and paths on the learned potential PET-MAD, 4 runs (241 to 289 atoms): 2 to 6,497 s each on 16 vCPUs (AMD EPYC, AMD EPYC 9755).", "r²SCAN relaxations of forms, paths and saddles in the DFT code, 87 runs (241 to 289 atoms): 13 to 515 s each on one H100.", "search for forms and paths on the learned potential PET-MAD, 32 runs (241 to 289 atoms): 1 to 10,911 s each on 8 vCPUs (AMD EPYC, AMD EPYC 9755, Intel Xeon).", "r²SCAN single point, with a search for lower electronic states, in the DFT code, 10 runs (240 to 289 atoms): 27 to 40 s each on one H100.", "HSE06 stresses of the perfect crystal, for its lattice, in the DFT code (12 atoms): 42 s on 16 vCPUs (AMD EPYC).", "HSE06 single point, with a search for lower electronic states, in the DFT code, 6 runs (241 to 289 atoms): 83 to 131 s each on one H100.", "r²SCAN electronic permittivity of the perfect crystal (12 atoms): 29 s on 16 vCPUs (AMD EPYC).", "DD-PBE0 stresses of the perfect crystal, for its lattice, in the DFT code (12 atoms): 34 s on 16 vCPUs (AMD EPYC).", "DD-PBE0 single point, with a search for lower electronic states, in the DFT code, 6 runs (241 to 289 atoms): 98 to 148 s each on one H100.", "PBEsol stresses of the perfect crystal, for its lattice, in the DFT code (12 atoms): 10 s on 16 vCPUs (AMD EPYC).", "PBEsol single point, with a search for lower electronic states, in the DFT code, 5 runs (241 to 289 atoms): 18 to 28 s each on one H100.", "r²SCAN single point, with a search for lower electronic states, in the DFT code (288 atoms): 37 s on one H200.", "PBEsol single point, with a search for lower electronic states, in the DFT code, 2 runs (240 to 288 atoms): 21 to 22 s each on one H200.", "r²SCAN band edges of the perfect crystal (12 atoms): 5 s on 16 vCPUs (AMD EPYC).", "HSE06 band edges of the perfect crystal (12 atoms): 14 s on 16 vCPUs (AMD EPYC).", "DD-PBE0 band edges of the perfect crystal (12 atoms): 16 s on 16 vCPUs (AMD EPYC).", "PBEsol band edges of the perfect crystal (12 atoms): 4 s on 16 vCPUs (AMD EPYC).", "r²SCAN relaxations of forms, paths and saddles in the DFT code, 43 runs (241 atoms): 152 to 5,689 s each on 16 vCPUs (AMD EPYC 9755, Intel Xeon 6975P-C, Intel Xeon Platinum 8124M, Intel Xeon Platinum 8375C, Intel Xeon Platinum 8488C).", "HSE06 single point, with a search for lower electronic states, in the DFT code (240 atoms): 86 s on one H200.", "DD-PBE0 single point, with a search for lower electronic states, in the DFT code (240 atoms): 99 s on one H200."]}